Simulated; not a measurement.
{"material": "amorphous SiO₂/largely crystalline HfO₂ with an oxide layer of 50% Al and 50% Ho, at 10.9×10¹⁴ cations/cm²", "family": "thinner and thicker dipole layers between amorphous silica and largely crystalline hafnia", "design": {"dopant": "Al", "codopant": "Ho", "share": 50, "cations": 12}, "added_cations_1e14_per_cm2": {"Al": 5.44, "Ho": 5.44}, "method": "Learned potentials made this structure. NEP89 quenched the two films, and PET-MAD relaxed them, and then, with every mass set to 25 u, melted the middle of the stack at 5000 K, held it at 3200 K for 4.5 ps, cooled it to 1400 K in 9 ps and then to 100 K, and relaxed it. r²SCAN in our DFT code at 500 eV (PAW, Γ point, dipole correction) then relaxed it for up to 12 steps, towards 0.12 eV/Å. Atoms tagged 0 stayed where the potentials put them, and those tagged 2 moved as one body. The undoped stacks' and crystalline oxides' values were calculated beforehand in our DFT code, with the same PAW files. A threshold shift is the vacuum step of a blank, which is the same stack with a layer of HfO₂, less this stack's. The learned potential is poor for open 4f shells, so it melted Y in place of Ho, and only the DFT relaxation tells the two apart. There Ho is trivalent, with its 4f electrons held in the core, so their levels are left out of the gap. The blank's layer has as many cations as this one. What HSE06 adds to the blank is taken from a blank with eight. No cell was tested for whether bonds still join the silica to the hafnia.", "check_against_measurements": "At this dose the method failed its check. With La, Al and Y, mean shifts from the blank were 0.37 V off, where predicting no shift gives 0.29, though the three came out in the measured order. From the stack with no layer, which wasn't the check's zero, they were 0.20 V off. The measured values were interpolated or scaled from other doses, and the other elements and quantities are unchecked at this one. Measured with Al alone, in other stacks: +40 mV for each 10¹⁴/cm² (Suarez-Segovia et al., IEEE Electron Device Letters), and +0.12 V for 0.56 nm of its oxide (Zheng et al., IEEE Transactions on Electron Devices, 2022). No measured shift was compared for Ho.", "limits": "There is no silicon channel, gate metal or fixed charge, and the layer was put at the interface by hand. The potentials have no explicit long-range electrostatics. PET-MAD's energies favour large dipoles more than r²SCAN's do, so it probably exaggerates differences between layers. The slab's free faces can set its gap. The melt's height is fixed by an assumed volume for each oxide, which the added thickness mostly repeats.", "note": "This is one small glass. Its step scatters from glass to glass by 0.6 to 1.2 V, depending on the layer, so only the mean of many is a prediction. A state's shares are as our DFT code divides it among the atoms, and another division would give other shares.", "caution": "Some of these results are doubtful; see the notes after them.", "zero_of_the_shifts": "The blank only adds HfO₂ to HfO₂, which should shift nothing, yet its vacuum step lies 0.41 ± 0.05 V from that of the stack with no layer, for an unknown cause. So the zero of these shifts is unsure by about that much, and those from the blank were mostly more negative than the measured ones. This layer's mean shift is negative from the blank and positive from the stack with no layer, so the calculation doesn't show which way it moves a threshold.", "threshold_shift_of_all_cells_V": {"mean": -0.282, "standard_error": 0.087, "cells": 128, "mean_from_the_stack_with_no_layer": 0.128}, "r2SCAN": {"vacuum_step_hafnia_less_silica_eV": -2.234, "slab_gap_eV": 3.645, "highest_filled_state_shares": {"O": 0.94, "Si": 0.0, "Hf": 0.01, "Ho": 0.0, "Al": 0.04}, "lowest_empty_state_shares": {"O": 0.41, "Si": 0.0, "Hf": 0.58, "Ho": 0.0, "Al": 0.0}, "threshold_shift_V": 0.251, "largest_force_left_eV_per_angstrom": 0.11, "dopants": {"Al": {"effective_coordination_number": 4.4, "oxygen_bond_angstrom": 1.822, "share_of_its_oxygens_on_Si": 0.27, "share_of_its_oxygens_on_Hf": 0.5}, "Ho": {"effective_coordination_number": 5.42, "oxygen_bond_angstrom": 2.254, "share_of_its_oxygens_on_Si": 0.5, "share_of_its_oxygens_on_Hf": 0.36}}, "Si_O_Si_bridges": 41, "oxygens_on_one_Si": 14, "O_O_bonds": 0}, "structure_from_the_learned_potentials": {"cell_angstrom": [10.5, 10.5, 30.0], "elements": "O Si O O O O O O O O O O O Si Si Si O O Si Si O O O O Si Si O Si Si O Si O Si O O O O Si O Si Si O O O Si O O O O O Si O O O O O O O Si O Si O Si O O Si Si Si Si O O O Hf O O Hf Hf O O O O O O O O O O O O Hf O O O Hf O Hf O O O O O O Hf O Hf O O Hf Hf Hf O O Hf O O O Hf Hf O O O O Hf O Hf Hf O Hf O Hf O Hf O O Hf Hf O O O Hf O O O Hf O O O Ho Ho Al Al O Ho O O Ho O Al O O Al O O Ho O O O O Al Al O Ho O O", "tags": "011001110001000011001101111100011001001110000010100101100001111000110011111211222221112122211112112122211122112122221122112121221122211222111212111111111111111111111111111111", "positions_angstrom": [[9.02, 7.674, 6.101], [10.047, 8.135, 11.49], [5.018, 6.372, 12.996], [6.569, 7.898, 8.711], [5.704, 0.952, 7.753], [2.977, 1.674, 17.893], [5.412, 8.546, 11.617], [2.919, 1.636, 9.777], [7.184, 9.766, 6.163], [5.627, 4.313, 5.535], [6.888, 3.154, 7.42], [0.934, 2.625, 11.446], [9.786, 10.264, 6.06], [10.114, 6.482, 6.439], [3.222, 9.884, 6.381], [6.782, 3.162, 5.791], [10.211, 9.657, 12.083], [9.666, 5.125, 14.449], [4.653, 4.762, 6.801], [9.652, 3.538, 6.075], [5.693, 6.153, 10.438], [0.735, 7.45, 10.599], [3.261, 10.345, 7.933], [5.47, 2.623, 9.818], [4.827, 7.022, 11.5], [2.016, 6.665, 9.979], [1.814, 9.862, 10.14], [0.265, 5.98, 13.583], [9.175, 4.836, 8.697], [6.327, 1.685, 5.301], [5.993, 0.391, 6.229], [7.038, 10.046, 10.117], [3.726, 0.474, 14.765], [0.166, 2.249, 5.934], [3.303, 5.57, 6.376], [0.826, 4.854, 12.491], [5.41, 5.811, 7.766], [2.508, 6.942, 6.793], [2.919, 0.567, 13.382], [8.378, 4.138, 14.163], [7.782, 8.789, 9.416], [2.224, 7.022, 8.386], [3.272, 8.268, 6.301], [9.987, 6.098, 8.031], [8.67, 9.215, 6.591], [1.891, 0.118, 5.76], [8.678, 8.05, 10.567], [4.352, 3.371, 7.637], [6.992, 10.396, 12.702], [10.084, 5.055, 5.629], [0.534, 0.724, 6.463], [9.802, 4.378, 10.134], [1.067, 7.062, 6.082], [1.799, 3.632, 15.771], [7.09, 5.145, 14.131], [8.748, 9.251, 8.213], [8.274, 3.358, 5.22], [9.363, 3.619, 7.659], [5.638, 2.512, 8.226], [3.756, 2.905, 11.942], [6.048, 10.029, 11.397], [3.306, 7.042, 10.93], [0.683, 4.163, 10.973], [4.597, 10.316, 5.661], [0.81, 0.624, 8.093], [6.348, 6.304, 8.966], [4.238, 2.007, 10.724], [6.049, 6.365, 14.286], [2.168, 0.381, 8.983], [7.698, 5.417, 8.961], [4.848, 0.574, 11.238], [1.781, 5.036, 10.113], [7.088, 7.763, 19.336], [8.796, 9.051, 19.138], [5.245, 9.079, 19.138], [1.878, 0.816, 24.348], [1.763, 10.2, 20.749], [7.153, 8.638, 17.326], [3.627, 7.215, 24.779], [3.627, 10.022, 24.72], [7.126, 10.024, 24.728], [7.129, 1.965, 24.778], [3.628, 4.772, 24.725], [7.114, 8.944, 21.053], [7.035, 3.658, 21.178], [3.324, 7.64, 17.254], [8.867, 4.819, 22.772], [8.276, 1.106, 18.467], [8.876, 7.54, 22.964], [8.876, 0.818, 24.35], [5.376, 10.067, 22.766], [3.27, 0.985, 20.684], [1.981, 6.355, 18.988], [5.236, 10.441, 20.634], [0.074, 9.026, 21.137], [1.878, 6.066, 24.352], [3.534, 8.94, 21.083], [8.763, 3.66, 19.329], [8.866, 10.067, 22.766], [7.157, 0.948, 20.869], [7.125, 4.774, 24.733], [5.376, 4.818, 22.771], [5.378, 0.817, 24.352], [7.056, 6.26, 20.828], [5.417, 5.054, 20.63], [0.124, 6.171, 20.723], [3.627, 1.963, 24.778], [0.128, 3.403, 23.252], [0.03, 2.743, 18.976], [1.866, 5.039, 20.617], [1.875, 4.814, 22.77], [10.19, 3.994, 17.322], [3.629, 8.652, 23.249], [1.878, 2.288, 22.96], [5.378, 7.54, 22.966], [1.875, 10.063, 22.765], [3.61, 7.641, 19.285], [8.885, 5.146, 20.706], [0.125, 10.022, 24.718], [0.128, 7.215, 24.778], [0.33, 1.59, 17.173], [0.166, 0.902, 20.038], [0.128, 8.652, 23.248], [8.681, 6.387, 18.956], [7.127, 3.408, 23.255], [8.853, 10.325, 20.656], [7.129, 7.216, 24.78], [3.628, 3.403, 23.252], [5.268, 6.232, 15.724], [7.037, 2.473, 19.476], [0.129, 1.963, 24.777], [8.876, 6.069, 24.355], [5.38, 2.29, 22.966], [4.026, 4.397, 17.093], [8.577, 10.058, 17.19], [5.378, 6.068, 24.356], [8.878, 2.291, 22.964], [0.126, 4.773, 24.723], [2.017, 9.281, 18.953], [1.648, 0.047, 17.342], [3.77, 3.629, 20.973], [1.877, 7.537, 22.962], [0.118, 3.661, 21.073], [7.127, 8.657, 23.252], [2.835, 10.138, 15.859], [10.419, 6.544, 17.062], [5.142, 10.122, 14.877], [1.983, 5.881, 16.582], [1.417, 0.453, 11.835], [5.677, 5.152, 17.354], [0.059, 2.892, 15.872], [8.748, 2.944, 15.287], [8.926, 1.334, 13.608], [10.466, 9.444, 17.131], [7.401, 5.136, 16.95], [5.149, 8.329, 16.447], [1.507, 6.341, 14.508], [3.504, 2.383, 19.583], [0.442, 1.928, 14.263], [6.606, 7.912, 14.444], [9.053, 5.417, 17.376], [8.355, 3.22, 12.844], [5.2, 1.597, 19.392], [2.275, 3.051, 13.515], [3.867, 2.047, 15.2], [8.035, 10.405, 15.228], [5.423, 6.577, 18.64], [9.953, 7.147, 12.798], [3.243, 2.928, 16.613], [6.755, 9.643, 14.253], [5.861, 4.064, 18.911], [0.105, 7.642, 18.911], [3.719, 6.195, 20.756], [1.911, 3.487, 19.255]]}, "structure_after_r2SCAN": {"cell_angstrom": [10.5, 10.5, 30.0], "elements": "O Si O O O O O O O O O O O Si Si Si O O Si Si O O O O Si Si O Si Si O Si O Si O O O O Si O Si Si O O O Si O O O O O Si O O O O O O O Si O Si O Si O O Si Si Si Si O O O Hf O O Hf Hf O O O O O O O O O O O O Hf O O O Hf O Hf O O O O O O Hf O Hf O O Hf Hf Hf O O Hf O O O Hf Hf O O O O Hf O Hf Hf O Hf O Hf O Hf O O Hf Hf O O O Hf O O O Hf O O O Ho Ho Al Al O Ho O O Ho O Al O O Al O O Ho O O O O Al Al O Ho O O", "tags": "011001110001000011001101111100011001001110000010100101100001111000110011111211222221112122211112112122211122112122221122112121221122211222111212111111111111111111111111111111", "positions_angstrom": [[9.02, 7.674, 6.101], [9.867, 8.028, 11.412], [4.741, 6.371, 12.872], [6.569, 7.898, 8.711], [5.704, 0.952, 7.753], [2.324, 1.589, 17.67], [5.265, 8.537, 11.479], [2.858, 1.696, 9.692], [7.184, 9.766, 6.163], [5.627, 4.313, 5.535], [6.888, 3.154, 7.42], [0.842, 2.583, 11.338], [9.786, 10.264, 6.06], [10.114, 6.482, 6.439], [3.222, 9.884, 6.381], [6.782, 3.162, 5.791], [9.977, 9.539, 12.014], [9.36, 4.92, 14.204], [4.653, 4.762, 6.801], [9.652, 3.538, 6.075], [5.614, 6.142, 10.397], [0.605, 7.414, 10.544], [3.261, 10.345, 7.933], [5.421, 2.624, 9.82], [4.685, 7.018, 11.385], [1.905, 6.651, 9.931], [1.796, 9.868, 10.141], [-0.018, 5.857, 13.46], [9.175, 4.836, 8.697], [6.327, 1.685, 5.301], [5.993, 0.391, 6.229], [6.972, 10.071, 10.064], [3.33, 0.413, 14.619], [0.166, 2.249, 5.934], [3.303, 5.57, 6.376], [0.719, 4.777, 12.431], [5.41, 5.811, 7.766], [2.508, 6.942, 6.793], [2.558, 0.569, 13.228], [7.992, 4.045, 13.898], [7.73, 8.813, 9.374], [2.224, 7.022, 8.386], [3.272, 8.268, 6.301], [9.987, 6.098, 8.031], [8.67, 9.215, 6.591], [1.891, 0.118, 5.76], [8.522, 7.967, 10.5], [4.352, 3.371, 7.637], [6.759, 10.344, 12.62], [10.084, 5.055, 5.629], [0.534, 0.724, 6.463], [9.72, 4.362, 10.144], [1.067, 7.062, 6.082], [1.28, 3.521, 15.561], [6.776, 5.128, 13.968], [8.748, 9.251, 8.213], [8.274, 3.358, 5.22], [9.363, 3.619, 7.659], [5.638, 2.512, 8.226], [3.628, 2.896, 11.928], [5.887, 10.017, 11.265], [3.166, 7.049, 10.869], [0.623, 4.13, 10.9], [4.597, 10.316, 5.661], [0.81, 0.624, 8.093], [6.348, 6.304, 8.966], [4.136, 2.038, 10.688], [5.724, 6.331, 14.17], [2.168, 0.381, 8.983], [7.698, 5.417, 8.961], [4.696, 0.564, 11.15], [1.698, 5.018, 10.053], [6.424, 7.732, 19.069], [8.155, 8.972, 18.905], [4.551, 9.044, 18.837], [1.16, 0.793, 24.064], [1.074, 10.14, 20.468], [6.501, 8.67, 17.091], [2.909, 7.192, 24.496], [2.909, 9.999, 24.436], [6.408, 10.0, 24.444], [6.411, 1.942, 24.494], [2.91, 4.749, 24.441], [6.394, 8.928, 20.761], [6.347, 3.625, 20.903], [2.709, 7.518, 17.003], [8.15, 4.796, 22.488], [7.696, 1.032, 18.332], [8.158, 7.517, 22.68], [8.159, 0.795, 24.066], [4.658, 10.044, 22.482], [2.583, 0.932, 20.441], [1.298, 6.32, 18.748], [4.549, 10.392, 20.354], [-0.618, 8.99, 20.868], [1.16, 6.044, 24.068], [2.842, 8.889, 20.811], [8.094, 3.616, 19.043], [8.148, 10.044, 22.482], [6.458, 0.917, 20.629], [6.407, 4.751, 24.45], [4.658, 4.795, 22.487], [4.661, 0.794, 24.068], [6.375, 6.235, 20.576], [4.737, 5.03, 20.355], [-0.571, 6.125, 20.44], [2.909, 1.94, 24.494], [-0.59, 3.38, 22.968], [-0.64, 2.668, 18.708], [1.178, 4.996, 20.343], [1.157, 4.791, 22.486], [9.618, 3.893, 17.061], [2.911, 8.629, 22.965], [1.16, 2.265, 22.676], [4.66, 7.516, 22.683], [1.157, 10.04, 22.481], [2.95, 7.596, 19.008], [8.191, 5.108, 20.421], [-0.593, 9.999, 24.434], [-0.59, 7.192, 24.494], [-0.282, 1.467, 16.914], [-0.493, 0.852, 19.794], [-0.59, 8.628, 22.964], [8.002, 6.338, 18.683], [6.41, 3.385, 22.971], [8.17, 10.302, 20.372], [6.411, 7.193, 24.496], [2.91, 3.38, 22.968], [4.817, 6.202, 15.534], [6.365, 2.428, 19.234], [-0.589, 1.94, 24.493], [8.158, 6.046, 24.071], [4.662, 2.267, 22.682], [3.431, 4.357, 16.854], [8.019, 10.016, 17.004], [4.66, 6.045, 24.072], [8.16, 2.268, 22.68], [-0.592, 4.75, 24.439], [1.377, 9.23, 18.668], [1.064, -0.057, 17.039], [3.076, 3.587, 20.709], [1.159, 7.514, 22.678], [-0.578, 3.625, 20.79], [6.409, 8.634, 22.968], [2.437, 10.033, 15.68], [9.779, 6.424, 16.839], [4.734, 10.06, 14.685], [1.382, 5.734, 16.464], [1.061, 0.403, 11.732], [5.084, 5.105, 17.113], [-0.435, 2.794, 15.601], [8.276, 2.839, 15.029], [8.503, 1.255, 13.408], [9.879, 9.323, 16.914], [6.801, 4.957, 16.727], [4.513, 8.292, 16.199], [1.114, 6.326, 14.457], [2.817, 2.324, 19.351], [0.028, 1.803, 14.03], [6.267, 7.87, 14.356], [8.432, 5.287, 17.15], [7.946, 3.123, 12.591], [4.52, 1.557, 19.136], [1.998, 2.929, 13.364], [3.45, 1.97, 15.104], [7.604, 10.428, 15.085], [4.794, 6.526, 18.396], [9.672, 6.988, 12.648], [2.69, 2.852, 16.439], [6.374, 9.586, 14.137], [5.196, 4.016, 18.667], [-0.568, 7.572, 18.624], [3.043, 6.152, 20.481], [1.242, 3.431, 18.994]]}, "notes_on_the_results": {"known_limit": "Where our DFT code holds a lanthanide's 4f shell in the core, it uses pslibrary's PAW files with an added f projector. That projector was set by agreement with VASP, so a repeat in VASP isn't wholly independent. "}, "run_times": ["melt and quench of 2 cells with the learned potential PET-MAD, 64 runs (174 atoms): 2,247 to 5,195 s each on 4 vCPUs (AMD EPYC, Intel Xeon).", "r²SCAN relaxation in our DFT code, 128 runs (174 atoms): 154 to 872 s each on 16 vCPUs (AMD EPYC, Intel Xeon).", "HSE06 single point in our DFT code, 4 runs (174 atoms): 819 to 1,365 s each on 16 vCPUs (AMD EPYC, Intel Xeon)."]}